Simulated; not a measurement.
{"material": "amorphous Si₆₁La₃₉ oxynitride with 20% N", "nominal_atomic_percent": {"La": 14.77, "N": 12.43, "O": 49.71, "Si": 23.1}, "how_its_cells_were_made": "The learned potential PET-MAD-S 1.6 cooled 6 melts of about 102 atoms (starting temperature 3700 to 4200 K) at 82 to 93 K/ps, with its pressure corrected to DFT's, to 45% of their starting temperature, and then to 300 K in a few ps. VASP, in r²SCAN+rVV10 without spin, then relaxed each glass's atoms and volume at 0 K. Springs kept the hot anions from pairing. So fast a quench leaves more disorder than a real glass has, and the composition may really crystallise or unmix.", "cell": "Number 3 of 6. One cell's values scatter about the glass's.", "atoms_in_the_cell": {"La": 14, "N": 12, "O": 49, "Si": 23}, "structure": {"method": "A learned potential's quench, last relaxed in r²SCAN+rVV10 by our DFT code.", "cubic_cell_side_angstrom": 11.159, "positions_angstrom": {"La": [[3.49, 10.03, 1.98], [1.78, 4.05, 7.72], [8.64, 6.38, 7.78], [9.06, 9.19, 10.0], [9.91, 8.54, 3.16], [0.18, 4.39, 0.06], [5.05, 7.67, 8.13], [8.64, 2.14, 10.25], [0.58, 4.41, 4.01], [7.12, 2.59, 5.24], [4.6, 5.16, 5.17], [7.21, 9.4, 5.49], [4.46, 0.76, 7.3], [5.45, 6.76, 1.71]], "N": [[10.05, 0.92, 6.74], [3.44, 7.55, 6.03], [9.88, 2.18, 1.25], [3.09, 7.64, 1.44], [0.86, 0.39, 1.95], [6.62, 5.08, 0.4], [2.03, 8.08, 9.55], [1.97, 3.18, 2.28], [0.92, 6.71, 7.01], [1.5, 5.54, 1.75], [3.01, 1.0, 3.55], [9.37, 5.45, 0.89]], "O": [[6.0, 7.02, 4.56], [3.03, 1.21, 0.65], [5.12, 9.51, 6.38], [9.21, 3.87, 3.24], [6.19, 2.41, 0.39], [2.77, 10.4, 5.69], [2.67, 1.81, 6.16], [5.23, 0.87, 2.39], [10.09, 0.01, 10.94], [8.71, 4.44, 9.74], [9.78, 10.09, 4.95], [10.51, 7.73, 8.94], [8.3, 0.2, 8.91], [7.4, 8.32, 7.75], [8.51, 2.53, 7.61], [5.43, 3.61, 9.54], [3.7, 10.01, 8.36], [8.05, 6.94, 10.09], [5.3, 0.83, 5.06], [8.5, 8.9, 1.1], [3.59, 9.45, 10.82], [5.1, 3.07, 3.93], [1.58, 7.07, 4.07], [2.26, 5.08, 5.5], [4.02, 4.19, 0.64], [7.25, 0.1, 0.9], [7.62, 9.93, 3.25], [0.76, 1.95, 10.88], [1.72, 11.0, 9.84], [2.87, 2.14, 9.17], [7.73, 6.11, 2.97], [5.55, 3.17, 6.97], [4.21, 9.15, 3.88], [7.3, 0.46, 6.49], [5.82, 9.09, 1.42], [10.27, 6.12, 3.38], [0.61, 8.29, 2.0], [3.93, 5.04, 7.76], [0.69, 0.68, 4.8], [0.99, 5.61, 9.42], [7.5, 2.06, 2.68], [7.35, 4.91, 5.34], [3.91, 5.3, 2.95], [8.54, 7.34, 5.24], [4.49, 6.99, 10.4], [9.51, 1.49, 4.09], [6.38, 5.59, 7.91], [10.88, 2.88, 8.67], [10.79, 3.58, 6.15]], "Si": [[2.09, 1.52, 2.11], [10.2, 2.58, 7.26], [7.46, 6.33, 4.6], [2.19, 1.33, 10.36], [2.63, 9.71, 9.5], [4.61, 1.54, 3.79], [0.84, 7.09, 8.66], [6.51, 1.37, 1.58], [9.13, 5.38, 2.51], [8.5, 0.82, 7.46], [5.51, 3.92, 11.14], [3.84, 9.09, 5.43], [5.37, 4.34, 8.1], [10.98, 0.93, 0.77], [1.98, 6.77, 5.72], [2.26, 0.68, 5.08], [7.26, 9.75, 1.7], [9.14, 2.31, 2.71], [8.12, 5.51, 10.87], [2.92, 4.52, 1.89], [10.31, 0.42, 5.12], [3.19, 7.79, 10.91], [1.69, 7.14, 2.32]]}}, "density": {"method": "The volume that VASP's r²SCAN+rVV10 gave after the learned potential's quench.", "known_error": "It was 4% from the measured density (root mean square) in 45 oxide glasses and dense films.", "g_per_cm3": 4.23}, "thermal_conductivity": {"method": "Calculated by the harmonic theory of Allen and Feldman, in r²SCAN+rVV10 without spin, by our plane-wave PAW DFT code. That relaxed the cell's atoms again at its volume, to 0.003 eV/Å, and found its force constants by perturbation theory, at 500 eV and Γ. They were interpolated to 4×4×4 wavevectors, with the long-ranged forces of the Born charges. A mode's diffusivity sums its couplings to the others by the heat flux, and we gave that sum's delta function a Gaussian's standard deviation of 1.3 meV, which is four spacings of the lower half of the modes. The modes have Bose–Einstein statistics, and the structure is frozen at every temperature. Anharmonicity, the long free paths of sound waves, any electrons' heat and a film's interfaces are left out.", "known_error": "It usually reads low, and it failed its check on films. For about 55 bulk oxide glasses at room temperature, it gave a median 0.8 of the measured value, and 0.65 to 1.1 for eight in ten. About a quarter of those were measured as diffusivities, which we multiplied by our own heat capacities. For 19 oxide and nitride films the median was 0.8 too, but that range was 0.5 to 1.6, and it predicted the changes between one laboratory's films no better than assuming none. In–Zn and In–Ga–Zn oxides read 0.45 to 0.75, and no oxide of Hf or Zr could be checked. Other temperatures are nearly unchecked, and the cold values can be much lower still, as Si₃N₄'s was at 100 K.", "at_300_k_w_per_m_k": 0.673, "along_x_y_and_z_at_300_k_w_per_m_k": [0.636, 0.651, 0.733], "by_temperature_w_per_m_k": {"100 K": 0.365, "150 K": 0.484, "200 K": 0.568, "250 K": 0.628, "300 K": 0.673, "400 K": 0.734, "500 K": 0.771, "600 K": 0.795}}, "dielectric_response": {"method": "Perturbation theory in r²SCAN+rVV10 by our DFT code, on a shifted 2×2×2 mesh, with the ions' part from the harmonic modes at Γ. One soft mode can dominate that part in a cell.", "known_error": "These weren't themselves checked against measurements. In 356 oxide cells both constants were a median 2% above those of a method in VASP, whose static constant erred by about 25% against measured oxides. That one was 1.6 to 1.8 times too high for five of nine films with much La or Zr, and only 0.4 to 0.6 of the four highest measured constants, those of Nb₂O₅, SrTa₂O₆, LaLuO₃ and a bismuth borate.", "electronic_dielectric_constant": 3.37, "static_dielectric_constant": 15.0, "mean_born_charges_e": {"La": 4.01, "N": -2.33, "O": -2.06, "Si": 3.16}}, "run_times": ["r²SCAN+rVV10 relaxation, perturbation theory with a field and Allen–Feldman sums in our DFT code (98 atoms): 452 s on 16 vCPUs (AMD EPYC)."]}